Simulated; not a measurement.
{"formula": "Sr2Cu4Zn3Ga", "space_group": "P-4m2", "property": "orbital make-up of the electronic states", "method": {"name": "r²SCAN, with Löwdin's projections of the states", "program": "our DFT code", "known_error": "In our tests on 61 crystals, our DFT code and VASP agreed within 0.05 eV on a centre and 1 point on a share nine times in ten, but another choice of orbitals often changes a share by 10 to 60% of itself, and typically moves a centre by 0.1 eV, or by 0.3 for an early metal's d and 0.7 for a metal's p."}, "notes": ["Our DFT code projects the states on free atoms' orbitals, made orthogonal by Löwdin's method, and our own script averages over energy, so counts and shares are approximate.", "A shell's centre is the mean energy of the middle 80% of its filled states, over all its element's atoms, and its marks are the means around their 10% and 90% points. Its count includes its share of the bonds, so a formally empty shell has one too.", "In our tests against measurement (in arXiv:1505.05245 and arXiv:2007.11150), r²SCAN put the d states of Zn and Cd 1.6 to 3.2 eV too high.", "Energies are from the Fermi level, and states are counted down to −12 eV, or −17 for Zn 3d, Ga 4s and Ga 4p. A shell may have gaps between its marks, so its centre is a mean and needn't be a level. Weight in a distant band can pull a mark far out, and the centre too.", "Densities of states are of both spins, and are converged to about 5%, except beside narrow peaks and in dips. Those at the Fermi level are averaged over about 0.1 eV, so beside a steep edge they take in its tail.", "The empty d shell of Sr is projected on for the shares, and not for the counts.", "The d shell of Sr is wide enough to take in part of the neighbours' states, so its weight at the Fermi level can be too high."], "caution": "Some of these results are doubtful; see the notes after them.", "structure": {"cell": {"a": 4.378, "c": 9.755}, "sites": [["Sr", "2g", 0, 0.5, 0.2441], ["Cu", "1a", 0, 0, 0], ["Cu", "1b", 0.5, 0.5, 0], ["Cu", "2g", 0, 0.5, 0.6233], ["Zn", "1c", 0.5, 0.5, 0.5], ["Zn", "2g", 0, 0.5, 0.8823], ["Ga", "1d", 0, 0, 0.5]], "relaxed_in": "r²SCAN", "starting_structure": "a calculated one from the Alexandria database"}, "values": {"filled_shells": {"Cu 3d": {"electrons_per_atom": 9.8, "centre_eV": -3.08, "lower_mark_eV": -3.7, "upper_mark_eV": -2.5}, "Zn 3d": {"electrons_per_atom": 10.0, "centre_eV": -7.38, "lower_mark_eV": -7.5, "upper_mark_eV": -7.2}, "Ga 4s": {"electrons_per_atom": 1.6, "centre_eV": -6.16, "lower_mark_eV": -8.4, "upper_mark_eV": -1.8}, "Ga 4p": {"electrons_per_atom": 3.1, "centre_eV": -2.41, "lower_mark_eV": -5.8, "upper_mark_eV": -0.3}}, "states_at_the_fermi_level_per_eV_per_atom": 0.43, "mean_states_per_eV_per_atom_in_ranges_from_the_fermi_level": {"−1.5 to 0 eV": 0.38, "−0.3 to 0 eV": 0.42, "0 to 0.3 eV": 0.4, "0 to 1.5 eV": 0.43}, "shares_at_the_fermi_level_percent": {"Sr 4d": 28, "Ga 4p": 18, "Cu 3d": 7, "Ga 4s": 1, "the rest": 46}, "states_at_the_fermi_level_per_eV_per_atom_of_its_element": {"Sr 4d": 0.6, "Cu 3d": 0.077, "Zn 3d": 0.007, "Ga 4s": 0.035, "Ga 4p": 0.77}}, "ground_state": {"method": "r²SCAN", "program": "our DFT code", "energy_above_hull_meV_per_atom": 65, "magnetic_order": "none"}, "notes_on_the_results": {"notes": ["Within 1.5 eV of the Fermi level the density of states, per eV and atom and averaged over about 0.1 eV, is highest (0.49) at +0.50 eV. Within 1.5 eV of the Fermi level it is lowest (0.29) at −1.10 eV.", "The rest of the states lies in shells that aren't named, such as most elements' outer s, or in no orbital, as between the atoms. At the Fermi level it is so large that the named shells are a poor description. Most metals' empty p shells aren't projected on, so their neighbours' counts and shares take in part of that weight."]}, "run_times": {"this_property": ["Our DFT code, r²SCAN single point with density of states, 2 runs (10 atoms, 256 k-points, 1,575-point k-mesh for the density of states): 36 to 37 s each on 16 vCPUs (AMD EPYC).", "Of these, the runs added for the analysis of the shells (methods run: r²SCAN) used 9.9 vCPU-minutes.", "Of these, the runs added for the analysis of the Fermi level (methods run: r²SCAN) used 9.6 vCPU-minutes.", "A calculation may also rest on runs that weren't added for it."]}}